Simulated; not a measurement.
{"formula": "CaTe2O5", "space_group": "P2_1/c", "property": "point defect", "of": {"defect": "O vacancy", "site": ["O", "4e", 0.4779, 0.6066, 0.0909]}, "method": {"name": "DD-RSH-CAM supercell at one k-point, with the atoms held where r²SCAN left them after a search in PBEsol, and corrected for its size", "program": "VASP 6.6.1, with our DFT code for the band gap and the permittivities, and pydefect 0.10.1 for the correction", "known_error": "Seven anion vacancies' levels were 0.2 eV from measured ones on average."}, "notes": ["VASP then ran DD-RSH-CAM on three of the defect's structures and on the perfect cell, with the atoms held. Those are the states that were stable in r²SCAN or might become so, and the hybrid hasn't tested any other charge. The valence-band top is the perfect cell's highest level, moved by r²SCAN's step from its k-point to the true top, and the gap of 6.2 eV is DD-RSH-CAM's by our DFT code. These values leave out spin–orbit coupling, which hardly changes the ground state's gap. DD-RSH-CAM's share of exact exchange falls from 100% at short range to 28% at long range, which is the inverse of the crystal's electronic permittivity, and is half way between at 0.4 Å.", "In our tests on nine oxides of Zn, Cd or main-group metals, DD-RSH-CAM's gap was always wider than the measured one, by 0.7 eV on average. So this gap may be too wide, and levels may lie nearer one edge or both than is given.", "The remaining notes are on the crystal's structure and ground state.", "The gap in r²SCAN is typically 20 to 30% too narrow, by our tests."], "caution": "Some of these results are doubtful; see the notes after them.", "structure": {"cell": {"a": 9.469, "b": 5.735, "c": 11.093, "beta": 114.76}, "sites": [["Ca", "4e", 0.0221, 0.2012, 0.1396], ["Te", "4e", 0.2612, 0.6809, 0.2215], ["Te", "4e", 0.3492, 0.143, 0.4901], ["O", "4e", 0.1171, 0.6428, 0.5866], ["O", "4e", 0.1391, 0.511, 0.2855], ["O", "4e", 0.2043, 0.522, 0.8453], ["O", "4e", 0.2253, 0.0883, 0.5977], ["O", "4e", 0.4779, 0.6066, 0.0909]], "relaxed_in": "r²SCAN", "starting_structure": "a measured one from the Crystallography Open Database"}, "values": {"host_band_gap_eV": 6.19, "stable_charges": [2, 0], "further_charges_may_be_stable": true, "transition_levels": [{"charges": "+2/0", "above_valence_band_eV": 3.24, "below_conduction_band_eV": 2.95}]}, "ground_state": {"method": "r²SCAN", "program": "our DFT code", "energy_above_hull_meV_per_atom": 0, "magnetic_order": "none"}, "notes_on_the_results": {"notes": ["Charges from +2 to 0 were calculated, in a supercell of 64 atoms whose images lie 11.1 Å apart. There, at one mean-value k-point, away from Γ, VASP relaxed nine defect structures with PBEsol, and then, with r²SCAN, the best at each charge that the defect held. A relaxation stops, often at its first step in the second functional, once it is predicted to gain under 4 meV more in the first or 8 meV in the second, and that gain is counted. One that runs out of steps may have up to 50 meV left. The size correction (after Kumagai and Oba) uses a static permittivity of 8.5 to 19.4 by axis. Of three sites it is on the one that is lowest at a charge of +2, by 0.71 and 0.72 eV in PBEsol. Its other charges were started only there, and on another site its levels may differ. Of the five sites that O has, only three were calculated.", "As the Fermi level rises through the gap, the defect's charge goes from +2 to 0. (+2/0) lies 3.24 eV above the valence-band top and 2.95 eV below the conduction-band bottom. It takes more than one electron at once (negative U), and there the charge +1 lies 0.22 eV higher. No negative state was found to be stable in the gap.", "Counting from the valence-band top, the study from r²SCAN's energies, in HSE06's gap of 4.7 eV, has (+2/0) at 2.30 eV. That puts (+2/0) 2.41 eV below HSE06's conduction-band bottom.", "At a charge of +2, its 2 nearest Te (at first 1.91 to 2.18 Å away) move by 0.1 to 0.5 Å outwards. At a charge of 0, its 2 nearest Te (at first 1.91 to 2.18 Å away) move by up to 0.1 Å outwards and 0.2 Å inwards.", "At a charge of 0, DD-RSH-CAM leaves a force of 1.1 eV/Å, net of any in the perfect cell, on an atom, so that state might gain up to some tenths of an eV by relaxing.", "No run was made at a negative charge, since the search stops where PBEsol shows no level of the defect's own for more electrons, so such a state isn't ruled out."]}, "run_times": {"this_property": ["Our DFT code, r²SCAN DFPT permittivity and Born charges with their ground state (32 atoms, 16 k-points, further k-points of its own for the field's response): 33 s on 16 vCPUs (AMD EPYC).", "Our DFT code, RPA@r²SCAN dielectric matrix at one q-point with its ground state (32 atoms, 2 k-points, 2,282 empty bands, 100 eV screening cutoff): 6.0 min on 16 vCPUs (Intel Xeon).", "Our DFT code, DD-RSH-CAM single point (32 atoms, 12 k-points): 1.8 min on 16 vCPUs (Intel Xeon 6975P-C).", "Our DFT code, DD-RSH-CAM's screened stand-in single point with band energies (32 atoms, 12 k-points, bands at 1 k-point): 2.0 min on 16 vCPUs (AMD EPYC).", "Our DFT code, r²SCAN single point (32 atoms, 16 k-points): 23 s on 4 vCPUs (Intel Xeon 6975P-C).", "Our DFT code, HSE06 single point with band energies (32 atoms, 12 k-points, bands at 1 k-point): 3.1 min on 16 vCPUs (AMD EPYC).", "Our DFT code, r²SCAN single point with band energies (32 atoms, 45 k-points, bands at 4 k-points): 37 s on 16 vCPUs (Intel Xeon).", "Our DFT code, r²SCAN DFPT Γ-point phonons, permittivity and Born charges with their ground state (32 atoms, 16 k-points, further k-points of its own for the field's response): 2.4 min on 16 vCPUs (Intel Xeon).", "pydefect, finite-size charge corrections, 10 runs: 2 s each on 4 vCPUs, summing to 20 s.", "Its runs, timed or not, include those on the perfect crystal, and the semilocal search for the defect's structures."]}}